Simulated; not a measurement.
{"formula": "Ba6PtSb2N", "space_group": "P2_1/c", "property": "electric field gradients and quadrupole couplings", "method": {"name": "r²SCAN+rVV10", "program": "dft", "known_error": "In our tests on 74 crystals, none a known magnet or with a U, 83 quadrupole couplings lay typically 10% from the measured ones, but small ones can be far off, and in four salts with nearly degenerate d orbitals Fe's Mössbauer splittings were mostly 1.6 to 3 times too large."}, "notes": ["The gradients are for atoms at rest. Vzz is the tensor's principal value of largest size. A coupling is the size of eQVzz/h, for the isotope's tabulated quadrupole moment Q (Stone, IAEA, INDC(NDS)-0833, 2021). A site's number counts its element's sites in the structure's order.", "Spin–orbit coupling is left out, which can move the gradients at and beside Pt and Sb. In our tests it moved some heavy elements' by next to nothing, and Bi's in Bi₂Se₃ by over half.", "The gradients are those of the magnetic state, whose order, uneven filling of the orbitals or slight distortion can give a site a gradient or an asymmetry that the structure's symmetry forbids. Where it makes a site's atoms differ, the largest is given. An NQR line leaves out the hyperfine field of that order, which would split it."], "caution": "Some of these results are doubtful; see the notes after them.", "structure": {"cell": {"a": 7.748, "b": 8.415, "c": 13.7, "beta": 124.52}, "sites": [["Ba", "4e", 0.1639, 0.1842, 0.4561], ["Ba", "4e", 0.2803, 0.7128, 0.4572], ["Ba", "4e", 0.3495, 0.0246, 0.265], ["Pt", "2a", 0, 0, 0], ["Sb", "4e", 0.2207, 0.0732, 0.7508], ["N", "2d", 0.5, 0, 0.5]], "relaxed_in": "r²SCAN+rVV10", "starting_structure": "a calculated one from the Alexandria database"}, "values": {"sites": {"Ba1": {"Vzz_1e21_V_per_m2": -15.1, "asymmetry": 0.28, "isotope": "137Ba", "quadrupole_coupling_size_MHz": 86.4, "highest_NQR_line_MHz": 43.8}, "Ba2": {"Vzz_1e21_V_per_m2": -13.2, "asymmetry": 0.46, "isotope": "137Ba", "quadrupole_coupling_size_MHz": 75.2, "highest_NQR_line_MHz": 38.9}, "Ba3": {"Vzz_1e21_V_per_m2": -14.9, "asymmetry": 0.7, "isotope": "137Ba", "quadrupole_coupling_size_MHz": 85.3, "highest_NQR_line_MHz": 46.0}, "Pt": {"Vzz_1e21_V_per_m2": null}, "Sb": {"Vzz_1e21_V_per_m2": -3.91, "asymmetry": 0.6, "Vzz_axis": "at 20° to its shortest bond (to Ba)", "isotope": "121Sb", "quadrupole_coupling_size_MHz": 51.3, "highest_NQR_line_MHz": 14.5}, "N": {"Vzz_1e21_V_per_m2": -0.75, "asymmetry": 0.55, "isotope": "14N", "quadrupole_coupling_size_MHz": 0.368, "highest_NQR_line_MHz": 0.327}}}, "ground_state": {"method": "r²SCAN+rVV10", "program": "dft", "energy_above_hull_meV_per_atom": 91, "magnetic_order": "ferromagnetic", "kind_of_order_is_decided_in_this_method": false}, "notes_on_the_results": {"notes": ["In 10²¹ V/m², Vzz comes out as −17.0 (asymmetry 0.14) at Pt. That isn't given as a value, since it's what is left of large parts that cancel, on which our codes have disagreed.", "By Löwdin's projections, Sb's p orbital along the axis of Vzz holds 1.31 electrons, and the two across it 1.31 each on average. These counts move charge from anions to cations, so they compare only between sites with like neighbours, and to about 0.03 electron. In our tests an imbalance of under 0.2 electron followed the gradient poorly.", "At Ba1, Ba2, Ba3 and N, a coarser mesh of k-points may change the gradient by up to a quarter, or by 0.04 × 10²¹ V/m² where it is small.", "The remaining notes are on the crystal's structure and ground state.", "The magnetic order is undecided, since the lowest states are too close to rank with confidence. DFT often gives a metal weak moments that the real one lacks, so this one's may not be real."]}, "run_times": {"this_property": ["r²SCAN+rVV10 single point with electric field gradients, 2 runs (20 atoms, spin-polarised): 75 s (126 k-points) and 4.2 min (280 k-points) on 16 vCPUs.", "r²SCAN+rVV10 single point (20 atoms, 126 k-points, spin-polarised): 3.9 min on 16 vCPUs (Intel Xeon).", "Together these used 2.5 vCPU-hours."]}}